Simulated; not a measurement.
{"formula": "ZnC2O4", "space_group": "P2_1/c", "property": "spin–orbit splittings at the band edges", "method": {"name": "r²SCAN with spin–orbit coupling", "program": "dft", "known_error": "In our tests on 11 semiconductors with no atom heavier than tellurium, r²SCAN's split-off energies were typically 5% under the measured ones (in Carrier and Wei, arXiv:cond-mat/0403409), while its gaps are usually too narrow, and its spin splittings have had only one test against measurement (Sakano et al., arXiv:1205.3005)."}, "notes": ["The bands, and so the gap, were made self-consistent with spin–orbit coupling, with no atom moved.", "The crystal has an inversion, which with time reversal keeps every level twofold, so no band's spins are split.", "Coordinates of k are in the reciprocal axes of the conventional cell.", "The remaining notes are on the crystal's structure and ground state.", "The gap in r²SCAN is typically 20 to 30% too narrow, by our tests."], "values": {"r²SCAN_gap_without_the_coupling_eV": 3.73, "r²SCAN_gap_with_the_coupling_eV": 3.72, "valence_top_at": "zone-boundary point k = (0, 0.5, 0.5)", "conduction_bottom_at": "zone-boundary point k = (0, 0.5, 0.5)", "valence_spin_splitting_meV": 0, "valence_spin_splitting_coefficient_α_eV_Å": 0, "conduction_spin_splitting_meV": 0, "conduction_spin_splitting_coefficient_α_eV_Å": 0}, "structure": {"cell": {"a": 5.331, "b": 5.118, "c": 6.133, "beta": 119.69}, "sites": [["Zn", "2a", 0, 0, 0], ["C", "4e", 0.4554, 0.1182, 0.9101], ["O", "4e", 0.2014, 0.2029, 0.8223], ["O", "4e", 0.3575, 0.7099, 0.6352]], "relaxed_in": "r²SCAN", "starting_structure": "a calculated one from the Materials Project"}, "ground_state": {"method": "r²SCAN", "program": "dft", "energy_above_hull_meV_per_atom": 81, "magnetic_order": "none"}, "notes_on_the_results": {"notes": ["Without the coupling, neither edge is a threefold level that lies clear of the other bands, so no split-off energy is given."]}, "run_times": {"this_property": ["r²SCAN+SOC single point with band energies (14 atoms, 72 k-points, with a search for the band edges): 2.3 min on 16 vCPUs (Intel Xeon)."]}}